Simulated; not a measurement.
{"formula": "PuCBr", "space_group": "C2/m", "property": "orbital make-up of the electronic states", "method": {"name": "r²SCAN+rVV10, with Löwdin's projections of the states", "program": "our DFT code", "known_error": "In our tests on 61 crystals, our DFT code and VASP agreed within 0.05 eV on a centre and 1 point on a share nine times in ten, but another choice of orbitals often changes a share by 10 to 60% of itself, and typically moves a centre by 0.1 eV, or by 0.3 for an early metal's d and 0.7 for a metal's p."}, "notes": ["Our DFT code projects the states on free atoms' orbitals, made orthogonal by Löwdin's method, and our own script averages over energy, so counts and shares are approximate.", "A shell's centre is the mean energy of the middle 80% of its filled states, over all its element's atoms, and its marks are the means around their 10% and 90% points. Its count includes its share of the bonds, so a formally empty shell has one too.", "Energies are from the Fermi level, and states are counted down to −12 eV, or −17 for Pu 6d, C 2p and Br 4p. A shell may have gaps between its marks, so its centre is a mean and needn't be a level. Weight in a distant band can pull a mark far out, and the centre too.", "In reality the 5f states of Pu are much changed by spin–orbit coupling and by correlation, which are left out, so their figures are only a rough guide.", "Densities of states are of both spins, and are converged to about 5%, except beside narrow peaks and in dips. Those at the Fermi level are averaged over about 0.1 eV, so beside a steep edge they take in its tail.", "The rest of the states lies in shells that aren't named, such as most elements' outer s, or in no orbital, as between the atoms. Most metals' empty p shells aren't projected on, so their neighbours' counts and shares take in part of that weight.", "The d shell of Pu is wide enough to take in part of the neighbours' states, so its weight in the filled states and at the Fermi level can be too high.", "These states are calculated without spin–orbit coupling, which would split Br 4p.", "The remaining notes are on the crystal's structure and ground state.", "A partly filled 5f shell has several states in r²SCAN, and a calculation can end in one that is up to 0.1 eV per atom above the lowest, with another gap and another ranking of the magnetic orders. In our tests, r²SCAN's volumes for metals with moments on plutonium ran from 6% too small to 10% too large.", "The ground state's moments on plutonium are the spins alone, without the orbital moments that spin–orbit coupling brings. The real moments on plutonium, and their order, may be quite different, and in many such metals they vanish.", "DFT can miss strong correlation in the 5f bands of plutonium, so the real states at the Fermi level may be quite different.", "The ground state's two gaps alone don't show whether spin–orbit coupling has inverted the bands.", "Without a U, r²SCAN+rVV10 can turn an insulating oxide or halide with moments into a metal.", "r²SCAN+rVV10 can give a metal moments that are too large, or that the real one lacks, and can choose the wrong order."], "caution": "Some of these results are doubtful; see the notes after them.", "values": {"filled_shells": {"Pu 6d": {"electrons_per_atom": 2.1, "centre_eV": null, "lower_mark_eV": null, "upper_mark_eV": -0.7}, "Pu 5f": {"electrons_per_atom": 5.2, "centre_eV": -1.38, "lower_mark_eV": -2.7, "upper_mark_eV": -0.5}, "C 2p": {"electrons_per_atom": 2.9, "centre_eV": null, "lower_mark_eV": null, "upper_mark_eV": -1.7}, "Br 4p": {"electrons_per_atom": 5.1, "centre_eV": -4.08, "lower_mark_eV": -5.2, "upper_mark_eV": -3.2}}, "states_at_the_fermi_level_per_eV_per_atom": 0.15, "mean_states_per_eV_per_atom_in_ranges_from_the_fermi_level": {"−1.5 to 0 eV": 0.89, "−0.3 to 0 eV": 0.18, "0 to 0.3 eV": 1.39, "0 to 1.5 eV": 0.69}, "shares_at_the_fermi_level_percent": {"Pu 5f": 83, "Pu 6d": 8, "C 2p": 6, "Br 4p": 3, "the rest": 1}, "states_at_the_fermi_level_per_eV_per_atom_of_its_element": {"Pu 6d": 0.036, "Pu 5f": 0.37, "C 2p": 0.027, "Br 4p": 0.011}}, "structure": {"cell": {"a": 6.973, "b": 3.716, "c": 10.077, "beta": 93.8}, "sites": [["Pu", "4i", 0.1432, 0, 0.1497], ["C", "4i", 0.4263, 0, 0.0394], ["Br", "4i", 0.1717, 0, 0.6564]], "relaxed_in": "r²SCAN+rVV10", "starting_structure": "a calculated one from the Open Quantum Materials Database"}, "ground_state": {"method": "r²SCAN+rVV10", "program": "our DFT code", "energy_above_hull_meV_per_atom": 0, "magnetic_order": "antiferromagnetic"}, "notes_on_the_results": {"notes": ["Part of Pu 6d lies far down, among the s bands, which pull its lower mark down to −13.0 eV, and can pull its centre too, which comes out at −4.53 eV, so neither is given as a value.", "Part of C 2p lies far down, among the s bands, which pull its lower mark down to −9.4 eV, and can pull its centre too, which comes out at −4.45 eV, so neither is given as a value.", "Averaged over about 0.1 eV, the curve that gives the ranges' means has 0.323 at its own Fermi level, so the figures at the Fermi level depend much on how the states are smeared and sampled.", "Within 1.5 eV of the Fermi level the density of states, per eV and atom and averaged over about 0.1 eV, is highest (2.48) at −1.45 eV. It stays above half of that from −1.63 to −1.27 eV, which reaches beyond those 1.5 eV. Within 1.5 eV of the Fermi level it is lowest (0.11) at −0.10 eV."]}, "run_times": {"this_property": ["Our DFT code, r²SCAN+rVV10 single point with density of states (12 atoms, 363 k-points, 1,600-point k-mesh for the density of states, spin-polarised): 2.3 min on 16 vCPUs (Intel Xeon)."]}}